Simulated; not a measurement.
{"formula": "BaAu3Bi", "space_group": "C2/m", "property": "Bader charges", "method": {"name": "r²SCAN+rVV10, with Bader's analysis of the density", "program": "our DFT code", "known_error": "In our tests on over 100 crystals, our DFT code's and VASP's mean charges of an element differed by 0.01 e in the median, and by about 0.3 e at most, in perchlorates, where our DFT code's match a calculation with all the electrons."}, "notes": ["Sites are numbered by element in the order of the structure's list, and are given only where an element's atoms differ by 0.05 e or more.", "A Bader charge is not an oxidation state: in a salt it's usually smaller, and in an alloy it also counts how the atoms share the space.", "Our own script averages the atoms' charges, and gives any maximum of the density on a bond between two like atoms of a non-metal or metalloid to those atoms.", "Electrons between the atoms, as in an electride, count as an atom's unless the density has a maximum there.", "The values leave out spin–orbit coupling."], "structure": {"cell": {"a": 12.359, "b": 6.638, "c": 6.319, "beta": 91.85}, "sites": [["Ba", "4i", 0.2491, 0, 0.2506], ["Au", "4g", 0, 0.221, 0], ["Au", "4i", 0.1508, 0, 0.7541], ["Au", "4i", 0.3658, 0, 0.7747], ["Bi", "4h", 0, 0.2501, 0.5]], "relaxed_in": "r²SCAN+rVV10", "starting_structure": "a calculated one from the Alexandria database"}, "values": {"mean_charges_e": {"Ba": 1.38, "Au": -0.51, "Bi": 0.15}, "charges_of_unlike_sites_e": {"Au1": -0.36, "Au2": -0.61, "Au3": -0.57}, "mean_basin_volumes_Å3": {"Ba": 26.4, "Au": 25.2, "Bi": 27.4}}, "ground_state": {"method": "r²SCAN+rVV10", "program": "our DFT code", "energy_above_hull_meV_per_atom": 74, "magnetic_order": "none"}, "run_times": {"this_property": ["Our DFT code, r²SCAN+rVV10 single point with Bader charges (10 atoms, 320 k-points): 23 s on 16 vCPUs (AMD EPYC)."]}}